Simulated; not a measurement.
{"formula": "PbPaF7", "space_group": "P2_1/m", "property": "relaxed structure and formation energy", "method": {"name": "r²SCAN", "program": "dft", "known_error": "On compounds of Pa to Cm in our tests, with or without rVV10, it missed over 50 measured formation enthalpies by 0.07 to 0.08 eV per atom and 147 volumes by 2.2% on average. Its competing phases and elements may have used any of our builds. Put on one zero, their energies agreed within 0.13 meV per atom in nine of ten, but about one magnetic run in fifty ended in another state."}, "notes": ["A learned potential took the relaxation's first steps, and DFT finished it. No distortion of lower symmetry was looked for, except any that an order of spins or orbitals brings, so the crystal may be unstable against one.", "The values with spin–orbit coupling rest on a further run, with no atom moved. All the others leave it out. With Pa to Cm we haven't tested the coupling's effect on the formation energy against measurement, and it can differ much between functionals and between programs.", "The hull is built from a list of measured and predicted phases of these elements, in the same method. Most of those were relaxed by a learned potential and then loosely by DFT, which in a few left the potential's cell as it was.", "In our tests the cohesive energies of Th to Cm missed by up to 1 eV per atom.", "Without spin–orbit coupling, which lowers free atoms of Tl, Pb, Bi and Po, the cohesive energy is too high.", "A label such as F1 counts that element's sites, in the structure's order.", "The formation energy is relative to fcc Pb, tetragonal Pa and F₂ molecules.", "Our list of phases has no other structure of this formula, so none was compared.", "Few compounds of Pa have been made, so a missing competing phase is likelier than usual.", "Protactinium has no stable isotope, so this crystal is radioactive.", "Where empty 5f levels set the gap, that in r²SCAN can be far narrower than a hybrid functional's, and we haven't tested it against measurement.", "With spin–orbit coupling a gap in r²SCAN is usually too narrow, so it needn't be nearer the real one than the gap without."], "structure": {"cell": {"a": 5.064, "b": 7.592, "c": 7.054, "beta": 93.43}, "sites": [["Pb", "2e", 0.0151, 0.25, 0.3029], ["Pa", "2e", 0.4677, 0.25, 0.7889], ["F", "2e", 0.1323, 0.25, 0.9612], ["F", "2e", 0.6216, 0.25, 0.5109], ["F", "2e", 0.6397, 0.25, 0.0864], ["F", "4f", 0.1952, 0.066, 0.6436], ["F", "4f", 0.3007, 0.5168, 0.1948]], "relaxed_in": "r²SCAN", "before_relaxation": {"source": "a guess, made by putting other elements into another crystal's structure, and relaxing or resizing it with learned potentials", "space_group": "P2_1/m", "cell": {"a": 5.134, "b": 7.478, "c": 7.077, "beta": 92.66}, "sites": [["Pb", "2e", 0.0059, 0.25, 0.303], ["Pa", "2e", 0.4644, 0.25, 0.7837], ["F", "2e", 0.143, 0.25, 0.9666], ["F", "2e", 0.6041, 0.25, 0.5012], ["F", "2e", 0.6438, 0.25, 0.0757], ["F", "4f", 0.1907, 0.0647, 0.6443], ["F", "4f", 0.3021, 0.5161, 0.2067]]}}, "values": {"formation_energy_eV_per_atom": -3.571, "energy_above_hull_meV_per_atom": 0, "cohesive_energy_eV_per_atom": 5.28, "band_gap_eV": 3.93, "gap_is_direct": true, "least_direct_gap_eV": 3.93, "density_g_per_cm3": 7.01, "volume_Å3_per_atom": 15.04, "magnetic_order": "none", "formation_energy_with_spin_orbit_eV_per_atom": -3.54, "band_gap_with_spin_orbit_eV": 3.69, "least_direct_gap_with_spin_orbit_eV": 3.69, "dimensions_of_bonding": 3, "is_polar": false, "nearest_neighbours_Å": {"Pa–F": 2.12, "Pb–F": 2.37}, "neighbours": {"Pb": "9 F at 2.37 to 2.88 Å [1 more F at 3.32 Å]", "Pa": "7 F at 2.12 to 2.22 Å", "F1, F2, F3 and F5": "1 Pa at 2.12 to 2.22 Å and 1 Pb at 2.37 to 2.63 Å", "F4": "1 Pa at 2.18 Å and 2 Pb at 2.66 and 2.88 Å"}, "lowest_mixture_of_other_formulas": [{"formula": "PaF5", "space_group": "I-42d", "share_of_atoms": 0.667, "formation_energy_eV_per_atom": -4.028, "structure_is_from": "our own calculations"}, {"formula": "PbF2", "space_group": "Fm-3m", "share_of_atoms": 0.333, "formation_energy_eV_per_atom": -2.557, "structure_is_from": "the Materials Project"}], "energy_above_that_mixture_meV_per_atom": -34}, "notes_on_the_results": {"notes": ["Through its 9 F, Pb shares edges with 2 Pb and 1 Pa, and corners with 7 Pa. Through its 7 F, Pa shares an edge with 1 Pb, and corners with 7 Pb.", "No moments survive from a start with parallel spins.", "The band gap is direct, at the zone-boundary point k = (0.5, 0, −0.5). Here k is in the reciprocal axes of the conventional cell."]}, "run_times": {"relaxation_and_ground_state": ["The learned potential PET-MAD, first guess at the structure, which DFT may not use (18 atoms): 13 s on 4 vCPUs (AMD EPYC).", "r²SCAN single point, 2 runs (18 atoms): 8 s (24 k-points) and 20 s (45 k-points, spin-polarised) on 4 vCPUs (Intel Xeon).", "r²SCAN relaxation, 2 runs (18 atoms): 19 s (45 k-points, 9 steps) and 21 s (144 k-points, 2 steps) on 16 vCPUs (Intel Xeon).", "r²SCAN single point with band energies (18 atoms, 45 k-points, bands at 88 k-points): 9 s on 16 vCPUs (AMD EPYC).", "r²SCAN single point with band energies, 2 runs (18 atoms, 45 k-points): 14 s (bands at 17 k-points) and 15 s (bands at 16 k-points) on 4 vCPUs (AMD EPYC).", "r²SCAN+SOC single point with band energies, 2 runs (18 atoms, 24 k-points): 11 s (bands at 11 k-points) and 14 s (with a search for the band edges over many further k-points) on 16 vCPUs (Intel Xeon).", "Together these used 24 vCPU-minutes."]}}